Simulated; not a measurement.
{"material": "amorphous SiO₂/largely crystalline HfO₂ with an oxide layer of 75% Pb and 25% Sm", "family": "dipole layers between amorphous silica and largely crystalline hafnia", "design": {"dopant": "Pb", "codopant": "Sm", "share": 25}, "added_cations_1e14_per_cm2": {"Pb": 5.44, "Sm": 1.81}, "method": "Learned potentials made this structure. NEP89 quenched the two films, and PET-MAD relaxed them, and then, with every mass set to 25 u, melted the middle of the stack at 5000 K, held it at 3200 K for 4.5 ps, cooled it to 1400 K in 9 ps and then to 100 K, and relaxed it. r²SCAN in our DFT code at 500 eV (PAW, Γ point, dipole correction) then relaxed it for up to 12 steps, towards 0.12 eV/Å. Atoms tagged 0 stayed where the potentials put them, and those tagged 2 moved as one body. The undoped stacks' and crystalline oxides' values were calculated beforehand in our DFT code, with the same PAW files. A threshold shift is the vacuum step of a blank, which is the same stack with a layer of HfO₂, less this stack's. The learned potential is poor for open 4f shells, so it melted Y in place of Sm, and only the DFT relaxation tells the two apart. There Sm is trivalent, with its 4f electrons held in the core, so their levels are left out of the gap.", "check_against_measurements": "This method missed its check: for six elements, differences between mean shifts were 0.32 V off, where 0.25 was allowed and predicting no change gives 0.44. That supports a large change's direction, and not its size. The other quantities are unchecked. No measured shift was compared for Pb. No measured shift was compared for Sm.", "limits": "There is no silicon channel, gate metal or fixed charge, and the layer was put at the interface by hand. The potentials have no explicit long-range electrostatics. PET-MAD's energies favour large dipoles more than r²SCAN's do, so it probably exaggerates differences between layers. The slab's free faces can set its gap. The melt's height is fixed by an assumed volume for each oxide, which the added thickness mostly repeats.", "note": "This is one small glass. Its step scatters from glass to glass by 0.6 to 1.2 V, depending on the layer, so only the mean of many is a prediction. A state's shares are as our DFT code divides it among the atoms, and another division would give other shares.", "caution": "Some of these results are doubtful; see the notes after them.", "zero_of_the_shifts": "The blank only adds HfO₂ to HfO₂, which should shift nothing, yet its vacuum step lies 0.26 ± 0.05 V from that of the stack with no layer, for an unknown cause. So the zero of these shifts is unsure by about that much, and those from the blank were mostly more negative than the measured ones.", "threshold_shift_of_all_cells_V": {"mean": -0.701, "standard_error": 0.072, "cells": 126, "mean_from_the_stack_with_no_layer": -0.436}, "r2SCAN": {"vacuum_step_hafnia_less_silica_eV": -0.755, "slab_gap_eV": 3.258, "highest_filled_state_shares": {"O": 0.95, "Si": 0.0, "Hf": 0.05, "Sm": 0.0, "Pb": 0.0}, "lowest_empty_state_shares": {"O": 0.34, "Si": 0.02, "Hf": 0.01, "Sm": 0.0, "Pb": 0.63}, "threshold_shift_V": -0.834, "largest_force_left_eV_per_angstrom": 0.127, "dopants": {"Pb": {"effective_coordination_number": 3.03, "oxygen_bond_angstrom": 2.334, "share_of_its_oxygens_on_Si": 0.75, "share_of_its_oxygens_on_Hf": 0.38}, "Sm": {"effective_coordination_number": 5.8, "oxygen_bond_angstrom": 2.373, "share_of_its_oxygens_on_Si": 0.42, "share_of_its_oxygens_on_Hf": 0.75}}, "Si_O_Si_bridges": 40, "oxygens_on_one_Si": 16, "O_O_bonds": 0}, "structure_from_the_learned_potentials": {"cell_angstrom": [10.5, 10.5, 30.0], "elements": "O Si O O Si O O O O O O O Si Si O O Si Si O O Si O O O O O O Si Si O Si Si O Si Si Si O Si O O O Si Si O O O O O Si Si O O Si Si O O O O O O Si O O O O Si O O O O Si O O O O Hf O O Hf O O O O O O O Hf O O O O O O Hf O O O O Hf O O O Hf Hf O O Hf Hf O O O O O O O O Hf O Hf O Hf Hf O Hf O Hf O Hf O Hf Hf O Hf O O Hf O Hf Hf O O Hf O Hf Sm Pb Pb O O O Pb O O Sm O Pb Pb O Pb O O", "tags": "11101010001001110000010010011111101100010101111100010010000101001011001012222211221111222121212211221211112221111112122212222121211121212221121111111111111111111", "positions_angstrom": [[4.451, 4.122, 10.617], [6.498, 3.832, 15.407], [0.869, 4.363, 12.43], [10.174, 3.996, 5.433], [4.145, 0.89, 10.7], [6.128, 1.006, 5.911], [5.735, 1.425, 10.499], [4.032, 7.667, 8.534], [0.287, 7.834, 7.749], [8.171, 8.088, 8.098], [3.531, 1.112, 12.165], [9.475, 1.37, 5.824], [5.433, 10.312, 6.805], [3.402, 3.491, 9.589], [9.825, 8.514, 10.076], [9.517, 0.003, 11.754], [9.619, 8.668, 8.499], [2.504, 10.096, 7.067], [2.319, 4.42, 5.811], [2.261, 8.677, 6.265], [0.765, 8.012, 6.204], [6.956, 6.867, 10.216], [1.303, 0.606, 6.694], [10.314, 9.224, 5.594], [8.011, 8.533, 12.0], [5.412, 8.695, 6.488], [7.575, 3.194, 5.735], [8.215, 5.471, 13.929], [4.758, 3.977, 19.393], [1.903, 3.69, 10.158], [7.167, 7.162, 11.815], [8.921, 1.409, 11.236], [10.007, 4.42, 10.112], [4.936, 7.294, 7.23], [0.652, 4.223, 14.06], [0.574, 3.63, 11.01], [6.409, 2.52, 8.037], [6.594, 1.3, 9.098], [6.242, 6.45, 7.677], [10.366, 2.195, 11.201], [8.523, 5.543, 8.657], [9.562, 8.898, 11.628], [10.264, 0.127, 6.478], [7.94, 2.013, 12.366], [9.033, 8.076, 20.45], [5.619, 5.061, 16.035], [5.802, 7.103, 12.612], [8.049, 0.329, 15.602], [9.132, 2.937, 6.141], [0.816, 5.0, 6.065], [6.099, 10.469, 8.288], [2.379, 7.913, 10.538], [6.217, 2.586, 6.412], [9.75, 4.507, 8.531], [7.819, 3.901, 16.392], [9.269, 3.171, 7.746], [0.504, 5.069, 7.663], [4.152, 6.164, 6.354], [0.719, 6.55, 5.501], [4.278, 9.783, 10.397], [3.755, 4.588, 6.584], [9.65, 4.843, 14.348], [2.544, 9.824, 8.659], [3.454, 4.271, 8.148], [0.191, 8.314, 12.592], [7.463, 6.754, 8.67], [3.5, 1.843, 9.512], [8.214, 5.996, 12.388], [3.888, 0.28, 6.664], [4.923, 3.544, 6.086], [3.324, 8.729, 9.569], [9.679, 10.195, 7.941], [3.888, 0.793, 20.945], [2.698, 2.461, 22.547], [10.473, 2.452, 22.742], [4.102, 7.702, 23.037], [2.731, 0.704, 24.498], [7.982, 0.704, 24.498], [1.949, 9.201, 17.124], [3.851, 7.368, 20.402], [10.466, 5.949, 22.746], [7.976, 4.203, 24.513], [3.223, 7.52, 17.242], [8.41, 10.161, 18.611], [9.132, 4.043, 20.889], [8.387, 7.916, 17.367], [9.349, 4.199, 23.037], [2.726, 4.201, 24.508], [0.292, 0.698, 24.557], [0.598, 2.669, 14.542], [2.69, 5.947, 22.55], [1.48, 4.033, 20.361], [7.94, 5.947, 22.552], [4.79, 7.582, 18.549], [7.949, 2.463, 22.552], [10.473, 9.447, 22.738], [0.673, 9.218, 18.842], [0.404, 0.773, 17.132], [1.44, 2.452, 24.13], [7.979, 7.7, 24.503], [6.194, 6.26, 18.57], [5.538, 7.707, 24.567], [2.615, 5.815, 20.406], [4.935, 0.386, 19.278], [6.572, 0.921, 20.395], [9.198, 2.485, 18.772], [4.102, 4.203, 23.037], [6.691, 2.455, 24.134], [5.219, 9.452, 22.745], [7.706, 6.533, 15.03], [0.591, 3.938, 17.395], [3.428, 9.975, 18.289], [5.913, 8.174, 16.673], [9.063, 5.675, 18.355], [6.319, 3.664, 19.569], [0.288, 7.7, 24.562], [10.273, 0.52, 18.986], [5.542, 0.703, 24.56], [9.354, 7.698, 23.034], [5.535, 4.203, 24.566], [9.925, 7.604, 18.634], [4.108, 0.705, 23.033], [2.727, 7.7, 24.504], [6.686, 5.952, 24.137], [5.224, 2.456, 22.744], [2.62, 2.332, 20.534], [5.216, 5.955, 22.751], [7.716, 9.616, 20.477], [2.697, 9.451, 22.549], [7.468, 6.071, 17.099], [7.258, 9.7, 17.006], [4.048, 2.524, 18.928], [1.439, 9.448, 24.129], [9.064, 0.701, 20.874], [7.949, 9.45, 22.55], [7.843, 2.538, 20.39], [0.285, 4.199, 24.563], [9.359, 0.7, 23.032], [6.689, 9.452, 24.131], [5.785, 0.597, 17.417], [0.997, 6.234, 19.235], [1.435, 5.947, 24.134], [5.974, 9.084, 19.406], [10.289, 4.302, 19.223], [1.843, 5.772, 16.885], [6.505, 3.917, 11.256], [1.995, 7.078, 12.432], [7.051, 4.284, 13.897], [1.147, 1.28, 20.098], [4.03, 4.189, 20.897], [6.733, 0.7, 13.786], [1.742, 5.12, 14.823], [3.798, 5.169, 18.695], [9.758, 2.479, 16.362], [0.66, 7.586, 16.849], [1.65, 0.55, 13.444], [3.923, 1.513, 16.362], [5.773, 2.416, 15.131], [5.075, 7.022, 14.794], [8.111, 1.343, 9.782], [2.579, 10.143, 15.435]]}, "structure_after_r2SCAN": {"cell_angstrom": [10.5, 10.5, 30.0], "elements": "O Si O O Si O O O O O O O Si Si O O Si Si O O Si O O O O O O Si Si O Si Si O Si Si Si O Si O O O Si Si O O O O O Si Si O O Si Si O O O O O O Si O O O O Si O O O O Si O O O O Hf O O Hf O O O O O O O Hf O O O O O O Hf O O O O Hf O O O Hf Hf O O Hf Hf O O O O O O O O Hf O Hf O Hf Hf O Hf O Hf O Hf O Hf Hf O Hf O O Hf O Hf Hf O O Hf O Hf Sm Pb Pb O O O Pb O O Sm O Pb Pb O Pb O O", "tags": "11101010001001110000010010011111101100010101111100010010000101001011001012222211221111222121212211221211112221111112122212222121211121212221121111111111111111111", "positions_angstrom": [[4.299, 4.067, 10.665], [6.228, 3.82, 14.992], [0.934, 3.958, 12.235], [10.174, 3.996, 5.433], [4.188, 0.878, 10.643], [6.128, 1.006, 5.911], [5.77, 1.449, 10.51], [4.032, 7.667, 8.534], [0.287, 7.834, 7.749], [8.171, 8.088, 8.098], [3.554, 1.09, 12.088], [9.475, 1.37, 5.824], [5.433, 10.312, 6.805], [3.387, 3.421, 9.53], [9.794, 8.515, 10.086], [9.348, -0.061, 11.828], [9.619, 8.668, 8.499], [2.504, 10.096, 7.067], [2.319, 4.42, 5.811], [2.261, 8.677, 6.265], [0.765, 8.012, 6.204], [6.93, 6.839, 10.196], [1.303, 0.606, 6.694], [10.314, 9.224, 5.594], [7.938, 8.439, 12.019], [5.412, 8.695, 6.488], [7.575, 3.194, 5.735], [8.283, 5.235, 13.727], [4.393, 3.915, 18.93], [1.817, 3.487, 9.867], [7.198, 7.025, 11.802], [8.896, 1.326, 11.139], [9.978, 4.323, 10.105], [4.936, 7.294, 7.23], [0.66, 3.832, 13.827], [0.565, 3.369, 10.8], [6.409, 2.52, 8.037], [6.594, 1.3, 9.098], [6.242, 6.45, 7.677], [10.392, 1.923, 10.887], [8.523, 5.543, 8.657], [9.472, 8.846, 11.648], [10.264, 0.127, 6.478], [7.982, 2.08, 12.223], [8.655, 8.006, 20.074], [5.395, 5.135, 15.496], [5.849, 6.803, 12.589], [7.769, 0.31, 15.276], [9.132, 2.937, 6.141], [0.816, 5.0, 6.065], [6.099, 10.469, 8.288], [2.441, 8.045, 10.634], [6.217, 2.586, 6.412], [9.75, 4.507, 8.531], [7.432, 3.774, 16.091], [9.269, 3.171, 7.746], [0.504, 5.069, 7.663], [4.152, 6.164, 6.354], [0.719, 6.55, 5.501], [4.383, 9.784, 10.326], [3.755, 4.588, 6.584], [9.584, 4.3, 14.075], [2.544, 9.824, 8.659], [3.454, 4.271, 8.148], [0.117, 8.256, 12.583], [7.463, 6.754, 8.67], [3.603, 1.793, 9.403], [8.351, 5.894, 12.23], [3.888, 0.28, 6.664], [4.923, 3.544, 6.086], [3.362, 8.754, 9.567], [9.679, 10.195, 7.941], [3.486, 0.733, 20.489], [2.3, 2.394, 22.103], [10.075, 2.385, 22.298], [3.705, 7.635, 22.594], [2.333, 0.637, 24.054], [7.584, 0.637, 24.055], [1.579, 9.192, 16.799], [3.492, 7.294, 19.974], [10.068, 5.882, 22.302], [7.578, 4.136, 24.069], [2.911, 7.463, 16.75], [8.048, 10.129, 18.195], [8.735, 3.947, 20.451], [7.989, 7.86, 17.081], [8.951, 4.132, 22.594], [2.328, 4.134, 24.064], [-0.106, 0.63, 24.113], [0.67, 2.297, 14.324], [2.292, 5.88, 22.106], [1.11, 4.003, 20.023], [7.542, 5.88, 22.108], [4.366, 7.619, 18.142], [7.551, 2.396, 22.108], [10.075, 9.38, 22.295], [0.35, 9.113, 18.6], [0.143, 0.492, 16.766], [1.042, 2.385, 23.686], [7.581, 7.633, 24.059], [5.744, 6.259, 18.104], [5.14, 7.64, 24.123], [2.248, 5.742, 19.994], [4.569, 0.354, 18.832], [6.185, 0.845, 19.979], [8.823, 2.362, 18.344], [3.704, 4.136, 22.593], [6.293, 2.388, 23.69], [4.821, 9.384, 22.302], [7.989, 6.282, 14.872], [0.25, 3.77, 17.034], [3.134, 9.694, 18.022], [5.607, 8.127, 16.074], [8.735, 5.581, 17.991], [5.956, 3.603, 19.092], [-0.11, 7.633, 24.118], [9.93, 0.384, 18.627], [5.144, 0.636, 24.116], [8.956, 7.631, 22.591], [5.137, 4.136, 24.122], [9.584, 7.518, 18.278], [3.71, 0.638, 22.59], [2.329, 7.633, 24.061], [6.288, 5.885, 23.694], [4.826, 2.389, 22.301], [2.28, 2.306, 20.097], [4.818, 5.888, 22.307], [7.339, 9.543, 20.043], [2.299, 9.383, 22.105], [7.158, 5.996, 16.748], [6.889, 9.631, 16.605], [3.699, 2.446, 18.475], [1.041, 9.38, 23.686], [8.697, 0.618, 20.448], [7.551, 9.383, 22.106], [7.469, 2.455, 19.934], [-0.113, 4.132, 24.12], [8.961, 0.632, 22.588], [6.291, 9.385, 23.688], [5.369, 0.526, 16.94], [0.628, 6.147, 18.847], [1.037, 5.88, 23.69], [5.664, 9.059, 18.893], [9.95, 4.158, 18.824], [1.515, 5.677, 16.54], [6.429, 3.986, 11.114], [1.649, 6.73, 12.094], [6.982, 4.214, 13.56], [0.744, 1.4, 19.581], [3.684, 4.12, 20.443], [6.539, 0.705, 13.397], [1.68, 4.863, 14.499], [3.368, 5.052, 18.24], [9.385, 2.265, 15.918], [0.305, 7.598, 16.514], [1.576, 0.296, 13.123], [3.607, 1.574, 15.827], [5.46, 2.447, 14.629], [4.543, 7.023, 14.436], [8.111, 1.223, 9.697], [2.402, 10.094, 15.151]]}, "notes_on_the_results": {"known_limit": "Where our DFT code holds a lanthanide's 4f shell in the core, it uses pslibrary's PAW files with an added f projector. That projector was set by agreement with VASP, so a repeat in VASP isn't wholly independent. "}, "run_times": ["melt and quench of 2 cells with the learned potential PET-MAD, 64 runs (161 atoms): 2,015 to 6,331 s each on 4 vCPUs (AMD EPYC, Intel Xeon).", "r²SCAN relaxation in our DFT code, 127 runs (161 atoms): 126 to 974 s each on 16 vCPUs (AMD EPYC, Intel Xeon).", "HSE06 single point in our DFT code, 4 runs (161 atoms): 677 to 1,255 s each on 16 vCPUs (AMD EPYC, Intel Xeon)."]}